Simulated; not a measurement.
{"fragment": "F", "formula": "F", "face": "RuAl(100)", "about": "Part of a network of reactions for the thermal atomic layer deposition of RuAl on itself. The slab was cut from the crystal at rev-vdW-DF2's lattice (a = 2.993 Å), and is 8.8 Å thick, with its lowest 57% of atoms held and Al outermost. In rev-vdW-DF2 it had the lowest surface energy of 8 endings of 5 low-index faces that aren't polar, each in its smallest cell, at chemical potentials midway between those of the film's equilibria with its two neighbouring solids. In rev-vdW-DF2's tests of this slab with Cl, CO and an adatom, a finer k-mesh than the energies' moved an energy of adsorption by up to 0.02 eV (0.9%), a wider cell (where the site was the same) by 0.02 eV (0.9%), and more held layers by 0.02 eV (1.2%), where the percentages are of those energies' mean size.", "method": "Plane-wave PAW DFT. rev-vdW-DF2 made the structures and vibrations, from starts that learned potentials proposed, and r²SCAN+rVV10, optB88-vdW and RPBE are single points on those structures. optB88-vdW is close kin to rev-vdW-DF2, so their agreement shows little, and RPBE has no dispersion, so it binds large fragments too weakly. A star marks what is adsorbed. Each fragment is alone in its cell on a clean face, where a film that grows is crowded and rough. Energies are electronic, with no zero-point energy unless they say so. The slab is Al48Ru36, with its lowest 48 atoms held, in a cell of 1.07 nm² by 25 Å, with a dipole correction. Its k-mesh is 2×2 shifted for structures and 3×3 for energies, which are extrapolated from a Gaussian smearing of 0.2 eV. Each energy had a search for lower electronic states. rev-vdW-DF2's also tested for a magnet, and the other methods have spin only where it found one. Free molecules and solids were relaxed in rev-vdW-DF2 too, in cells and meshes of their own, and each method has one cutoff for them and the slab. Atoms count as bonded within 1.22 times the sum of their covalent radii plus 0.1 Å, and hollows of different stacking aren't told apart. Wavenumbers are with the slab held still, so by the reduced mass the stretch of a bond to one of its atoms is too low, by up to about half where that atom is much the lighter.", "search": "The learned potential PET-MAD relaxed 32 starts, which were made by docking it at random sites. Another learned potential relaxed 48 more starts. DFT relaxed 2 of the proposed structures.", "known_errors": ["Against 9 binding energies of H, O and small molecules on Ru, Rh and Ir, derived from measurements, the mean absolute error was 0.33 eV (29% of the mean size) in rev-vdW-DF2, 0.49 (43%) in r²SCAN+rVV10, 0.33 (29%) in optB88-vdW and 0.29 (25%) in RPBE. In rev-vdW-DF2, all of them were too strong. RPBE's error is mostly that of NH₃ and two alkanes, which it binds too weakly or not at all. In rev-vdW-DF2, 7 differences between them of over 0.2 eV (0.61 on average) were 25% off, and 100% had the right sign. So rev-vdW-DF2 missed our pass mark (0.2 eV and 25%, with differences under 50% off and 85% right in sign). Trends between faces are barely tested. No measured case had a halogen, a precursor or a large ligand, or was on Mo or a compound.", "A random 75 early fragments were searched again, about three times as hard and from another seed. In rev-vdW-DF2 that found a state over 0.1 eV lower (3% of a mean formation energy) in 6 of them, by at most 0.8 eV. The larger ones among them had had about 50 to 65 starts on PET-MAD, where later ones have 112."], "adsorption_energy_eV": {"reaction": "F(g) → F*", "unpaired_electrons_in_the_gas": 1, "rev-vdW-DF2": -5.93, "r²SCAN+rVV10": -5.72, "optB88-vdW": -5.96, "RPBE": -5.56, "range": "0.40 eV, 7% of their mean size (0.24 eV without RPBE)", "signs": "agree"}, "formation_energy_eV": {"reaction": "HF(g) → F* + 0.5 H2(g)", "rev-vdW-DF2": -2.04, "r²SCAN+rVV10": -2.05, "optB88-vdW": -2.17, "RPBE": -1.88, "range": "0.29 eV, 14% of their mean size (0.13 eV without RPBE)", "signs": "agree"}, "desorption": {"about": "Whole, by detailed balance with an ideal gas, assuming that every collision sticks with no barrier, on 15 sites a nm². It may react sooner. The adsorbate's atoms vibrate harmonically on a rigid slab, with imaginary modes and those under 50 cm⁻¹ raised to that, which understates the entropy of what is loosely bound.", "°C": [200, 300, 400], "rev-vdW-DF2_zero_point_change_on_adsorbing_eV": 0.05, "free_energy_of_adsorption_at_10_Pa_eV": {"rev-vdW-DF2": [-4.93, -4.73, -4.53], "r²SCAN+rVV10": [-4.72, -4.52, -4.32], "optB88-vdW": [-4.97, -4.77, -4.56], "RPBE": [-4.56, -4.36, -4.16]}, "log10_rate_constant_per_s": {"rev-vdW-DF2": [-48.3, -37.4, -29.7], "r²SCAN+rVV10": [-46.0, -35.5, -28.1], "optB88-vdW": [-48.7, -37.7, -30.0], "RPBE": [-44.3, -34.1, -26.9], "range": [4.4, 3.6, 3.1], "range_without_RPBE": [2.7, 2.2, 1.9]}}, "in_rev-vdW-DF2": {"bonded": "F to 1 Al", "bonds_to_the_slab_Å": {"F1–Al(s)": [1.71]}, "bader_charge_e": -0.92, "work_function_eV": {"clean": 3.36, "with_it": 3.94}, "largest_move_of_a_slab_atom_Å": 0.24, "wavenumbers_cm-1": "105 106 540", "poses_and_their_eV_above_it_on_the_structures_mesh": [["F to 1 Al", 0.0], ["F to 2 Al", 0.3]], "structure_Å": "F1 0.00 0.00 1.94; Al(s) 0.01 0.00 0.24"}, "run_times": ["a search for a fragment's poses with the learned potential PET-MAD (85 atoms): 49 s on 16 vCPUs (Intel Xeon).", "relaxations with a learned potential, and not DFT (85 atoms): 3 s on one shared H100.", "rev-vdW-DF2 relaxation of a slab, 3 runs (84 to 85 atoms): 28 to 86 s each on 16 vCPUs (AMD EPYC, Intel Xeon).", "rev-vdW-DF2 single point on a slab, with a search for lower electronic states, 3 runs (84 to 85 atoms): 19 to 259 s each on 16 vCPUs (AMD EPYC).", "r²SCAN+rVV10 single point on a slab, with a search for lower electronic states, 2 runs (84 to 85 atoms): 89 to 355 s each on 16 vCPUs (AMD EPYC, Intel Xeon).", "optB88-vdW single point on a slab, with a search for lower electronic states, 2 runs (84 to 85 atoms): 32 to 42 s each on 16 vCPUs (AMD EPYC).", "RPBE single point on a slab, with a search for lower electronic states, 2 runs (84 to 85 atoms): 21 to 49 s each on 16 vCPUs (AMD EPYC, Intel Xeon).", "rev-vdW-DF2 force constants of an adsorbate by finite differences in the DFT code (85 atoms): 62 s on 16 vCPUs (AMD EPYC)."]}